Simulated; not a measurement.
{"material": "amorphous Si₀.₇Hf₀.₃O₂ on monolayer WSe₂", "family": "amorphous insulators on monolayer channels", "design": {"channel": "WSe2", "host": "Si", "guest": "Hf", "share": 0.3, "nitrogen": 0}, "what": "one periodic stack of amorphous Si₀.₇Hf₀.₃O₂ and monolayer WSe₂, with two interfaces", "formula": "Hf13W12H8O90Se24Si30", "method": "A stack is periodic, with one perfect trigonal prismatic sheet of 12 formula units between the two faces of a film of the insulator. The film was melted and quenched alone by the learned potential PET-MAD, with every mass set to 25 u, and four hydrogens on each face, which extra anions balance (two H₂O in an oxide). Restraints kept it within 21 Å, the anions apart, and each hydrogen on an anion near its face. That potential, with D3's dispersion, laid the sheet on the film and set the stack's height. Then r²SCAN+rVV10 relaxed its atoms for up to about eight steps at Γ, and r²SCAN at one other k-point lined up the sheet and the film's middle by the potentials at their atoms. The insulator's edges are medians over 6 cells of the glass alone, which PET-MAD quenched and r²SCAN relaxed. They are from PBE0 with 1/ε∞ of exact exchange, in one snapshot of PET-MAD's zero-point and 300 K vibrations. The sheet is cut from the 2H crystal, as r²SCAN+rVV10 relaxes that. Its edges are the free sheet's in HSE06, each moved as spin–orbit coupling moves r²SCAN's. The code is our DFT code, but for the crystal, the spin–orbit shifts and the glass's ε∞, which are VASP's.", "check_against_measurements": {"summary": "This method failed its check, against 20 barriers for holes by photoemission on MoS₂ and WS₂ of one or more layers. A change of insulator was 1.31 eV off (root mean square), where 0.5 was allowed and predicting no change gives 1.28. The values were 1.0 eV off, and the worst, one each of TiO₂ and ZnO, 2.5 eV. Three changes of channel on silica were 0.95 eV off, against 0.57. Six conduction edges by internal photoemission were from 0.4 eV too low to 1.4 eV too high. These figures are from before hydrogen was tethered to the anions in the melt. The channel's gap, which the barrier for electrons subtracts, is unchecked, as are the density, the permittivity and the bonds.", "properties": {}}, "caveats": ["The barriers rest on the dipoles of the film's faces, which the potential and the assumed amount of hydrogen set, and the standard errors leave that out. The potential feels no long-range field, and nothing keeps a film unpolarised. So a stack's barriers are for the film's middle, between faces whose own can differ by 2 eV. An insulator that is grown on a sheet may meet it quite differently, and its screening of the sheet's gap isn't included.", "A stack has a gap if r²SCAN gives it over 0.3 eV at its one k-point. The others are averaged in, and the mean is unsound if they are the majority.", "By our own rule, a cell is partly crystallised if its cations' strongest Bragg peak is over half a perfect crystal's. Glassy ones have 0.15 to 0.4 of it, and some lie between.", "The hybrid's gaps of these glasses can miss those of real films by about 2 eV either way. Silica's is 9.9 eV against a measured 8.9 (Afanas'ev and Stesmans, 2000).", "The quick quench leaves defects in some films, such as molecules of water, or silicon with under four anions."], "against_photoemission": "This very pair wasn't compared. In the check's SiO₂ on multilayer WSe₂, the insulator's conduction edge over the channel's valence edge is 0.41 eV below one group's measured value. This design may miss by another amount.", "this_stack": {"electron_barrier_ev": 1.499, "hole_barrier_ev": 5.186, "r2scan_gap_at_one_k_point_ev": 2.228}, "mean_of_all_stacks": {"electron_barrier_ev": 1.979, "hole_barrier_ev": 4.705, "percent_with_a_gap": 100.0}, "partly_crystallised": false, "strongest_bragg_peak_of_the_cations": 0.228, "closest_pair_across_without_hydrogen": {"atoms": "Se–O", "angstrom": 2.88}, "hydrogens_on_no_anion": 0, "oxygens_with_two_or_more_hydrogens": 0, "silicons_with_under_four_anions": 0, "quench_ps": 13.8, "structure_from_learned_potential": {"lattice_angstrom": [[11.424, 0.0, 0.0], [-5.712, 9.894, 0.0], [0.0, 0.0, 27.452]], "sites_fractional": [["W", 0.1768, 0.6737, 0.0622], ["Se", 0.8443, 0.3414, 0.0008], ["Se", 0.8436, 0.3397, 0.1216], ["W", 0.344, 0.0068, 0.0622], ["Se", 0.0109, 0.6744, 0.0015], ["Se", 0.0104, 0.6737, 0.1229], ["W", 0.176, 0.1738, 0.0625], ["Se", 0.8437, 0.8401, 0.0017], ["Se", 0.8439, 0.8411, 0.123], ["W", 0.3437, 0.5073, 0.0622], ["Se", 0.0105, 0.1741, 0.0017], ["Se", 0.0099, 0.1751, 0.1222], ["W", 0.5099, 0.8399, 0.0621], ["Se", 0.1778, 0.5077, 0.0013], ["Se", 0.1769, 0.5067, 0.1226], ["W", 0.5106, 0.3392, 0.0624], ["Se", 0.1765, 0.007, 0.0021], ["Se", 0.1778, 0.0079, 0.1229], ["W", 0.6774, 0.674, 0.0624], ["Se", 0.3436, 0.3394, 0.0022], ["Se", 0.344, 0.34, 0.1227], ["W", 0.8435, 0.0071, 0.062], ["Se", 0.511, 0.6736, 0.0017], ["Se", 0.51, 0.6733, 0.1228], ["W", 0.6772, 0.1732, 0.061], ["Se", 0.3438, 0.8402, 0.0015], ["Se", 0.3435, 0.8403, 0.123], ["W", 0.8444, 0.5077, 0.0619], ["Se", 0.5098, 0.1732, 0.001], ["Se", 0.5104, 0.1725, 0.1218], ["W", 0.0099, 0.84, 0.0624], ["Se", 0.6767, 0.5068, 0.0017], ["Se", 0.6767, 0.5061, 0.1227], ["W", 0.0107, 0.3411, 0.0616], ["Se", 0.6767, 0.0056, 0.001], ["Se", 0.6764, 0.0078, 0.1223], ["O", 0.2243, 0.039, 0.528], ["Hf", 0.9507, 0.7568, 0.4531], ["O", 0.2993, 0.2065, 0.6252], ["O", 0.0163, 0.7572, 0.742], ["O", 0.5597, 0.3704, 0.6146], ["O", 0.0318, 0.5204, 0.7599], ["O", 0.1849, 0.6198, 0.5781], ["O", 0.0208, 0.2846, 0.4224], ["Si", 0.6979, 0.0909, 0.7589], ["O", 0.8936, 0.8997, 0.298], ["Si", 0.4922, 0.1276, 0.8125], ["O", 0.0505, 0.6224, 0.2746], ["O", 0.7752, 0.4903, 0.7586], ["O", 0.1249, 0.5342, 0.6681], ["O", 0.1059, 0.1446, 0.4803], ["Si", 0.8882, 0.2312, 0.4578], ["Si", 0.8947, 0.7822, 0.3312], ["Si", 0.1405, 0.2786, 0.7161], ["O", 0.7171, 0.0908, 0.5741], ["O", 0.5381, 0.6807, 0.5615], ["O", 0.8996, 0.5766, 0.4266], ["O", 0.7751, 0.2559, 0.7563], ["O", 0.5725, 0.6101, 0.3559], ["O", 0.4047, 0.8816, 0.552], ["O", 0.3481, 0.4556, 0.5978], ["O", 0.7593, 0.5384, 0.5651], ["O", 0.3881, 0.4945, 0.8941], ["O", 0.617, 0.2827, 0.819], ["O", 0.518, 0.415, 0.5233], ["O", 0.3914, 0.7543, 0.6347], ["Si", 0.5143, 0.2474, 0.2409], ["Si", 0.9107, 0.0355, 0.7658], ["Hf", 0.439, 0.5286, 0.5181], ["O", 0.2332, 0.2153, 0.7294], ["O", 0.8303, 0.8189, 0.4792], ["Si", 0.1644, 0.5497, 0.7233], ["O", 0.6724, 0.2953, 0.2208], ["O", 0.5358, 0.3687, 0.2778], ["Si", 0.1201, 0.27, 0.5111], ["O", 0.4298, 0.3773, 0.3816], ["Si", 0.2391, 0.3051, 0.6132], ["O", 0.6558, 0.6563, 0.7584], ["O", 0.0281, 0.2588, 0.3236], ["Si", 0.196, 0.0688, 0.473], ["O", 0.4668, 0.9839, 0.3536], ["O", 0.5514, 0.0439, 0.7829], ["O", 0.966, 0.5999, 0.6217], ["O", 0.3772, 0.1421, 0.7823], ["Si", 0.4947, 0.5642, 0.7518], ["Si", 0.8488, 0.6374, 0.6095], ["O", 0.4037, 0.2099, 0.2009], ["O", 0.0423, 0.7952, 0.3381], ["O", 0.3322, 0.1714, 0.4427], ["Hf", 0.5429, 0.0763, 0.566], ["Hf", 0.906, 0.1878, 0.5901], ["O", 0.3425, 0.1258, 0.3466], ["Si", 0.0921, 0.1012, 0.8497], ["O", 0.0414, 0.7457, 0.5141], ["O", 0.7032, 0.0111, 0.2866], ["O", 0.3193, 0.5427, 0.378], ["O", 0.4709, 0.2644, 0.6996], ["O", 0.8566, 0.796, 0.3876], ["Si", 0.3844, 0.258, 0.7469], ["O", 0.9638, 0.3748, 0.6031], ["Hf", 0.492, 0.6593, 0.6314], ["Hf", 0.6297, 0.4798, 0.3334], ["O", 0.2172, 0.8445, 0.6124], ["O", 0.688, 0.3875, 0.3798], ["O", 0.1165, 0.2304, 0.5707], ["Hf", 0.0071, 0.4337, 0.2953], ["Si", 0.7676, 0.9508, 0.6788], ["O", 0.7919, 0.0723, 0.458], ["Si", 0.2904, 0.6118, 0.3311], ["Si", 0.1045, 0.7027, 0.7659], ["O", 0.6146, 0.848, 0.399], ["O", 0.4283, 0.0537, 0.8633], ["O", 0.9865, 0.0996, 0.8901], ["Si", 0.0391, 0.2055, 0.3773], ["O", 0.2388, 0.7115, 0.7398], ["O", 0.8519, 0.9192, 0.7231], ["Si", 0.304, 0.7768, 0.5933], ["O", 0.7875, 0.0442, 0.7928], ["O", 0.449, 0.5546, 0.6959], ["Hf", 0.1034, 0.8712, 0.566], ["Si", 0.0587, 0.5327, 0.6149], ["O", 0.9071, 0.0548, 0.3718], ["O", 0.9677, 0.2577, 0.5126], ["Si", 0.7589, 0.3645, 0.7903], ["Si", 0.0327, 0.5146, 0.8236], ["O", 0.4935, 0.1181, 0.2749], ["Si", 0.1381, 0.7487, 0.3113], ["O", 0.0014, 0.0085, 0.8036], ["O", 0.4879, 0.5769, 0.4492], ["Hf", 0.914, 0.0804, 0.2867], ["O", 0.8207, 0.3211, 0.4458], ["O", 0.6915, 0.0233, 0.7064], ["Si", 0.4499, 0.235, 0.6416], ["O", 0.8751, 0.4201, 0.8339], ["O", 0.1922, 0.4294, 0.741], ["O", 0.0919, 0.6801, 0.825], ["Si", 0.3221, 0.2152, 0.3874], ["O", 0.1991, 0.2497, 0.8309], ["O", 0.2417, 0.4144, 0.5011], ["Si", 0.8341, 0.4293, 0.4028], ["O", 0.9937, 0.1812, 0.7384], ["Hf", 0.2948, 0.4501, 0.8333], ["O", 0.9241, 0.4228, 0.3578], ["O", 0.0308, 0.1171, 0.2317], ["O", 0.8852, 0.2652, 0.2543], ["Hf", 0.5611, 0.8888, 0.3387], ["O", 0.2625, 0.8944, 0.2918], ["O", 0.4431, 0.4059, 0.7731], ["O", 0.2073, 0.6875, 0.3491], ["O", 0.4731, 0.1123, 0.6256], ["O", 0.1101, 0.938, 0.4399], ["O", 0.4162, 0.6053, 0.7911], ["O", 0.1339, 0.4724, 0.8448], ["O", 0.2013, 0.4986, 0.292], ["O", 0.4304, 0.7266, 0.3071], ["O", 0.6175, 0.2614, 0.54], ["O", 0.7677, 0.6153, 0.6606], ["O", 0.1757, 0.2002, 0.3795], ["O", 0.9237, 0.7972, 0.5973], ["O", 0.7962, 0.6338, 0.309], ["Hf", 0.7931, 0.9126, 0.4265], ["O", 0.8794, 0.0619, 0.6428], ["O", 0.6656, 0.8097, 0.6555], ["Si", 0.3853, 0.0298, 0.3169], ["O", 0.1725, 0.0322, 0.8752], ["O", 0.1409, 0.2965, 0.658], ["Si", 0.6177, 0.3957, 0.5589], ["Hf", 0.8108, 0.6604, 0.7282], ["Si", 0.4508, 0.533, 0.3939], ["H", 0.1038, 0.1021, 0.2232], ["H", 0.8104, 0.2637, 0.2364], ["H", 0.6781, 0.0741, 0.273], ["H", 0.7078, 0.374, 0.2003], ["H", 0.3416, 0.0463, 0.8708], ["H", 0.3788, 0.4486, 0.9246], ["H", 0.1272, 0.9758, 0.9029], ["H", 0.9013, 0.0854, 0.878]]}, "structure_after_r2scan": {"lattice_angstrom": [[11.424, 0.0, 0.0], [-5.712, 9.894, 0.0], [0.0, 0.0, 27.452]], "sites_fractional": [["W", 0.2119, 0.6897, 0.0592], ["Se", 0.8794, 0.357, 0.998], ["Se", 0.8778, 0.3555, 0.1196], ["W", 0.3783, 0.0226, 0.0589], ["Se", 0.0451, 0.6897, 0.9984], ["Se", 0.045, 0.6893, 0.1201], ["W", 0.2117, 0.1897, 0.0598], ["Se", 0.8782, 0.8561, 0.9985], ["Se", 0.8786, 0.8567, 0.1204], ["W", 0.3785, 0.5233, 0.0592], ["Se", 0.0461, 0.1908, 0.9989], ["Se", 0.0453, 0.1906, 0.1201], ["W", 0.5452, 0.8564, 0.059], ["Se", 0.2119, 0.5234, 0.9982], ["Se", 0.2123, 0.5233, 0.1202], ["W", 0.5452, 0.3552, 0.0593], ["Se", 0.2107, 0.0227, 0.9988], ["Se", 0.2122, 0.0227, 0.1204], ["W", 0.7118, 0.6896, 0.0595], ["Se", 0.3784, 0.3554, 0.9992], ["Se", 0.3793, 0.3568, 0.1203], ["W", 0.879, 0.0233, 0.0592], ["Se", 0.5457, 0.6899, 0.9984], ["Se", 0.5448, 0.6898, 0.1201], ["W", 0.7116, 0.1892, 0.0582], ["Se", 0.3784, 0.8558, 0.9981], ["Se", 0.3786, 0.8566, 0.12], ["W", 0.8785, 0.523, 0.0591], ["Se", 0.5446, 0.1892, 0.9976], ["Se", 0.5444, 0.1875, 0.1191], ["W", 0.0446, 0.8559, 0.0594], ["Se", 0.7117, 0.523, 0.9985], ["Se", 0.7115, 0.522, 0.1202], ["W", 0.0459, 0.3572, 0.0592], ["Se", 0.7124, 0.0223, 0.998], ["Se", 0.7118, 0.0238, 0.1198], ["O", 0.2222, 0.0397, 0.5291], ["Hf", 0.9479, 0.7565, 0.4535], ["O", 0.2904, 0.2044, 0.626], ["O", 0.0013, 0.7486, 0.7451], ["O", 0.5502, 0.3705, 0.6158], ["O", 0.0178, 0.5107, 0.761], ["O", 0.1739, 0.6165, 0.5797], ["O", 0.0153, 0.2805, 0.4237], ["Si", 0.6824, 0.0827, 0.757], ["O", 0.8852, 0.8964, 0.2995], ["Si", 0.4753, 0.1156, 0.8113], ["O", 0.0457, 0.6211, 0.2765], ["O", 0.7606, 0.4818, 0.7607], ["O", 0.118, 0.5298, 0.6697], ["O", 0.094, 0.1345, 0.4814], ["Si", 0.881, 0.2282, 0.4581], ["Si", 0.8891, 0.7801, 0.3322], ["Si", 0.1269, 0.2716, 0.7165], ["O", 0.7065, 0.0933, 0.5768], ["O", 0.5212, 0.6806, 0.5611], ["O", 0.8995, 0.576, 0.4284], ["O", 0.7593, 0.2479, 0.7552], ["O", 0.5666, 0.6099, 0.3561], ["O", 0.394, 0.8793, 0.5536], ["O", 0.3364, 0.452, 0.5982], ["O", 0.7548, 0.5344, 0.5676], ["O", 0.3819, 0.482, 0.8912], ["O", 0.6013, 0.2693, 0.8194], ["O", 0.5148, 0.4208, 0.5247], ["O", 0.3795, 0.7512, 0.6362], ["Si", 0.5103, 0.2451, 0.2412], ["Si", 0.8953, 0.028, 0.7657], ["Hf", 0.429, 0.5272, 0.5178], ["O", 0.2201, 0.2084, 0.7287], ["O", 0.8303, 0.8209, 0.4805], ["Si", 0.153, 0.5431, 0.7253], ["O", 0.6703, 0.2945, 0.2227], ["O", 0.5324, 0.3644, 0.2799], ["Si", 0.1102, 0.2621, 0.5113], ["O", 0.4243, 0.3768, 0.3826], ["Si", 0.2282, 0.3014, 0.6139], ["O", 0.6415, 0.6497, 0.7595], ["O", 0.0197, 0.2556, 0.3248], ["Si", 0.192, 0.0665, 0.4738], ["O", 0.4655, 0.9815, 0.3541], ["O", 0.5342, 0.0348, 0.7796], ["O", 0.9568, 0.5953, 0.6262], ["O", 0.3628, 0.1362, 0.7819], ["Si", 0.4801, 0.5602, 0.7523], ["Si", 0.8414, 0.6339, 0.6123], ["O", 0.3996, 0.2095, 0.2021], ["O", 0.0369, 0.7939, 0.34], ["O", 0.3266, 0.1741, 0.4442], ["Hf", 0.5312, 0.0746, 0.5671], ["Hf", 0.8967, 0.1854, 0.5901], ["O", 0.3405, 0.1237, 0.349], ["Si", 0.0754, 0.0927, 0.85], ["O", 0.0357, 0.7478, 0.5164], ["O", 0.6984, 0.0029, 0.2846], ["O", 0.3125, 0.5409, 0.3798], ["O", 0.4618, 0.2661, 0.7007], ["O", 0.8512, 0.7932, 0.389], ["Si", 0.3705, 0.2534, 0.7475], ["O", 0.9543, 0.3713, 0.6044], ["Hf", 0.4794, 0.6556, 0.6312], ["Hf", 0.6239, 0.4783, 0.3342], ["O", 0.2054, 0.8417, 0.6135], ["O", 0.6831, 0.3902, 0.3824], ["O", 0.1076, 0.225, 0.5711], ["Hf", 0.9993, 0.4308, 0.2953], ["Si", 0.7579, 0.9458, 0.6774], ["O", 0.7841, 0.0693, 0.4587], ["Si", 0.2823, 0.6097, 0.333], ["Si", 0.0885, 0.6922, 0.7687], ["O", 0.6096, 0.8454, 0.3986], ["O", 0.4071, 0.034, 0.8603], ["O", 0.9732, 0.0958, 0.8903], ["Si", 0.0333, 0.2023, 0.378], ["O", 0.2238, 0.704, 0.7424], ["O", 0.8385, 0.9128, 0.7224], ["Si", 0.2927, 0.7742, 0.5945], ["O", 0.7702, 0.0356, 0.7912], ["O", 0.4376, 0.5502, 0.696], ["Hf", 0.0943, 0.8736, 0.5675], ["Si", 0.0496, 0.529, 0.6172], ["O", 0.9024, 0.051, 0.3736], ["O", 0.9591, 0.2525, 0.5134], ["Si", 0.7435, 0.3533, 0.7911], ["Si", 0.0176, 0.5015, 0.8255], ["O", 0.4887, 0.1155, 0.2758], ["Si", 0.1327, 0.7471, 0.3132], ["O", 0.9835, 0.9993, 0.8038], ["O", 0.4832, 0.5766, 0.4498], ["Hf", 0.9114, 0.0793, 0.286], ["O", 0.8154, 0.3198, 0.4467], ["O", 0.6809, 0.0189, 0.7039], ["Si", 0.4415, 0.2348, 0.6429], ["O", 0.8596, 0.4057, 0.8344], ["O", 0.1799, 0.4216, 0.742], ["O", 0.0737, 0.6661, 0.8273], ["Si", 0.3176, 0.2146, 0.3881], ["O", 0.1822, 0.2395, 0.8292], ["O", 0.233, 0.4056, 0.5007], ["Si", 0.8301, 0.4292, 0.4036], ["O", 0.9796, 0.1739, 0.7382], ["Hf", 0.2829, 0.4398, 0.8328], ["O", 0.9173, 0.4198, 0.3584], ["O", 0.0361, 0.1186, 0.235], ["O", 0.8807, 0.2615, 0.2545], ["Hf", 0.5582, 0.8862, 0.3376], ["O", 0.2575, 0.8925, 0.2942], ["O", 0.4256, 0.4006, 0.7742], ["O", 0.1998, 0.685, 0.3516], ["O", 0.465, 0.1118, 0.6272], ["O", 0.1109, 0.9349, 0.4407], ["O", 0.3992, 0.6003, 0.7905], ["O", 0.121, 0.4608, 0.8451], ["O", 0.1929, 0.4945, 0.2945], ["O", 0.4213, 0.7237, 0.3083], ["O", 0.6062, 0.2596, 0.5414], ["O", 0.757, 0.61, 0.6629], ["O", 0.1702, 0.1975, 0.3802], ["O", 0.9146, 0.7931, 0.5998], ["O", 0.7916, 0.6309, 0.3104], ["Hf", 0.7863, 0.9094, 0.4271], ["O", 0.8715, 0.0555, 0.6413], ["O", 0.6547, 0.8051, 0.6538], ["Si", 0.3828, 0.0282, 0.318], ["O", 0.1553, 0.0225, 0.8747], ["O", 0.1287, 0.2917, 0.6583], ["Si", 0.6104, 0.3957, 0.5604], ["Hf", 0.7972, 0.6521, 0.7307], ["Si", 0.4455, 0.5327, 0.3942], ["H", 0.1204, 0.1312, 0.2225], ["H", 0.8052, 0.2599, 0.2367], ["H", 0.6703, 0.0605, 0.2683], ["H", 0.7024, 0.3658, 0.1988], ["H", 0.3226, 0.0302, 0.8691], ["H", 0.3898, 0.4463, 0.9222], ["H", 0.1297, 0.9908, 0.9078], ["H", 0.8826, 0.0726, 0.8816]]}, "definitions": "The barrier for holes is the channel's valence edge less the insulator's, and that for electrons is the insulator's conduction edge less the channel's. By our own rule, the glass's valence edge passes over one filled level for every 20 anions, which in oxides usually puts it 0.2 to 0.7 eV under the highest, and with nitrogen can put it further. Its conduction edge passes over up to as many empty levels that are spread over fewer than ten atoms.", "run_times": ["r²SCAN and HSE06 on the channel in our DFT code, 2 runs (3 to 12 atoms): 24 to 45 s each on 16 vCPUs (AMD EPYC, Intel Xeon).", "melt, quench and vibrations of the glass with PET-MAD, 6 runs (111 atoms): 2,100 to 2,562 s each on 4 vCPUs (AMD EPYC).", "r²SCAN relaxation of the glass in our DFT code, 6 runs (111 atoms): 136 to 384 s each on 16 vCPUs (AMD EPYC, Intel Xeon).", "levels of the glass in our DFT code, once with HSE06 and twice with dielectric-dependent PBE0, 6 runs (111 atoms): 381 to 595 s each on 16 vCPUs (AMD EPYC, Intel Xeon).", "melt and quench of the film with PET-MAD, 16 runs (141 atoms): 845 to 2,476 s each on 4 vCPUs (AMD EPYC, Intel Xeon).", "relaxation of the sheet on the film with PET-MAD and D3, 16 runs (177 atoms): 141 to 790 s each on 4 vCPUs (AMD EPYC, Intel Xeon).", "r²SCAN+rVV10 relaxation of the stack in our DFT code, 16 runs (177 atoms): 93 to 211 s each on 16 vCPUs (AMD EPYC)."]}